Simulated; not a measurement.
{"formula": "AgAl6", "space_group": "R-3m", "property": "orbital make-up of the electronic states", "method": {"name": "r²SCAN, with Löwdin's projections of the states", "program": "our DFT code", "known_error": "In our tests on 61 crystals, our DFT code and VASP agreed within 0.05 eV on a centre and 1 point on a share nine times in ten, but another choice of orbitals often changes a share by 10 to 60% of itself, and typically moves a centre by 0.1 eV, or by 0.3 for an early metal's d and 0.7 for a metal's p."}, "notes": ["Our DFT code projects the states on free atoms' orbitals, made orthogonal by Löwdin's method, and our own script averages over energy, so counts and shares are approximate.", "A shell's centre is the mean energy of the middle 80% of its filled states, over all its element's atoms, and its marks are the means around their 10% and 90% points. Its count includes its share of the bonds, so a formally empty shell has one too.", "Energies are from the Fermi level, and states are counted down to −12 eV, or −17 for Al 3p. A shell may have gaps between its marks, so its centre is a mean and needn't be a level. Weight in a distant band can pull a mark far out, and the centre too.", "Densities of states are of both spins, and are converged to about 5%, except beside narrow peaks and in dips. Those at the Fermi level are averaged over about 0.1 eV, so beside a steep edge they take in its tail.", "The rest of the states lies in shells that aren't named, such as most elements' outer s, or in no orbital, as between the atoms. Most metals' empty p shells aren't projected on, so their neighbours' counts and shares take in part of that weight."], "values": {"filled_shells": {"Ag 4d": {"electrons_per_atom": 9.8, "centre_eV": -5.81, "lower_mark_eV": -7.1, "upper_mark_eV": -4.3}, "Al 3p": {"electrons_per_atom": 2.1, "centre_eV": -4.44, "lower_mark_eV": -8.9, "upper_mark_eV": -0.8}}, "states_at_the_fermi_level_per_eV_per_atom": 0.31, "mean_states_per_eV_per_atom_in_ranges_from_the_fermi_level": {"−1.5 to 0 eV": 0.33, "−0.3 to 0 eV": 0.34, "0 to 0.3 eV": 0.32, "0 to 1.5 eV": 0.36}, "shares_at_the_fermi_level_percent": {"Al 3p": 62, "Ag 4d": 2, "the rest": 35}, "states_at_the_fermi_level_per_eV_per_atom_of_its_element": {"Ag 4d": 0.047, "Al 3p": 0.23}}, "structure": {"cell": {"a": 2.862, "c": 47.739}, "sites": [["Ag", "3a", 0, 0, 0], ["Al", "6c", 0, 0, 0.1427], ["Al", "6c", 0, 0, 0.2857], ["Al", "6c", 0, 0, 0.4284]], "relaxed_in": "r²SCAN", "starting_structure": "a calculated one from the Alexandria database"}, "ground_state": {"method": "r²SCAN", "program": "our DFT code", "energy_above_hull_meV_per_atom": 8, "magnetic_order": "none"}, "notes_on_the_results": {"notes": ["Within 1.5 eV of the Fermi level the density of states, per eV and atom and averaged over about 0.1 eV, is highest (0.40) at +0.85 eV. Within 1.5 eV of the Fermi level it is lowest (0.30) at −1.35 eV."]}, "run_times": {"this_property": ["Our DFT code, r²SCAN single point with density of states (7 atoms, 14×14×14 k-mesh, 26×26×26 k-mesh for the density of states): 21 s on 16 vCPUs (AMD EPYC)."]}}